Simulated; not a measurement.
{"formula": "La12YIn3", "space_group": "P4/mmm", "property": "electric field gradients and quadrupole couplings", "method": {"name": "r²SCAN", "program": "dft", "known_error": "These runs use the DFT code's usual PAW data, as the ground state did."}, "notes": ["The gradients are for atoms at rest. Vzz is the tensor's principal value of largest size. A coupling is the size of eQVzz/h, for the isotope's tabulated quadrupole moment Q (Stone, IAEA, INDC(NDS)-0833, 2021). A site's number counts its element's sites in the structure's order.", "Spin–orbit coupling is left out, which can move the gradients at and beside In. In our tests it moved some heavy elements' by next to nothing, and Bi's in Bi₂Se₃ by over half.", "The remaining notes are on the crystal's structure and ground state.", "r²SCAN can give a metal moments that are too large, or that the real one lacks, and can choose the wrong order."], "caution": "Some of these results are doubtful; see the notes after them.", "structure": {"cell": {"a": 5.127, "c": 20.628}, "sites": [["La", "1a", 0, 0, 0], ["La", "1b", 0, 0, 0.5], ["La", "2g", 0, 0, 0.2548], ["La", "4i", 0, 0.5, 0.132], ["La", "4i", 0, 0.5, 0.3775], ["Y", "1c", 0.5, 0.5, 0], ["In", "1d", 0.5, 0.5, 0.5], ["In", "2h", 0.5, 0.5, 0.2563]], "relaxed_in": "r²SCAN", "starting_structure": "a calculated one from the Alexandria database"}, "values": {"sites": {"La1": {"Vzz_1e21_V_per_m2": 5.14, "asymmetry": 0.0, "isotope": "139La", "quadrupole_coupling_size_MHz": 25.6, "highest_NQR_line_MHz": 5.49}, "La2": {"Vzz_1e21_V_per_m2": 13.6, "asymmetry": 0.0, "isotope": "139La", "quadrupole_coupling_size_MHz": 67.6, "highest_NQR_line_MHz": 14.5}, "La3": {"Vzz_1e21_V_per_m2": 14.1, "asymmetry": 0.0, "isotope": "139La", "quadrupole_coupling_size_MHz": 70.1, "highest_NQR_line_MHz": 15.0}, "La4": {"Vzz_1e21_V_per_m2": 10.6, "asymmetry": 0.09, "isotope": "139La", "quadrupole_coupling_size_MHz": 53.0, "highest_NQR_line_MHz": 11.3}, "La5": {"Vzz_1e21_V_per_m2": 15.6, "asymmetry": 0.08, "isotope": "139La", "quadrupole_coupling_size_MHz": 77.7, "highest_NQR_line_MHz": 16.6}, "Y": {"Vzz_1e21_V_per_m2": -1.89, "asymmetry": 0.0}, "In1": {"Vzz_1e21_V_per_m2": -0.84, "asymmetry": 0.04, "Vzz_axis": "along c", "isotope": "115In", "quadrupole_coupling_size_MHz": 15.6, "highest_NQR_line_MHz": 2.61}, "In2": {"Vzz_1e21_V_per_m2": 1.1, "asymmetry": 0.31, "Vzz_axis": "along c", "isotope": "115In", "quadrupole_coupling_size_MHz": 20.6, "highest_NQR_line_MHz": 3.4}}}, "ground_state": {"method": "r²SCAN", "program": "dft", "energy_above_hull_meV_per_atom": null, "magnetic_order": "ferrimagnetic"}, "notes_on_the_results": {"notes": ["At In1, a coarser mesh of k-points changes the gradient by 17%.", "At In2, a coarser mesh of k-points changes the gradient by 17%.", "At La1, La2, La3, La4, La5 and Y, a coarser mesh of k-points may change the gradient by up to a quarter, or by 0.04 × 10²¹ V/m² where it is small.", "The gradients are those of the magnetic state, whose order, uneven filling of the orbitals or slight distortion can give a site a gradient or an asymmetry that the structure's symmetry forbids. Where it makes a site's atoms differ, the largest is given. Vzz runs from +13.1 to +13.6 at La2. An NQR line leaves out the hyperfine field of that order, which would split it.", "The remaining notes are on the crystal's structure and ground state.", "We don't give the energy above the hull, which is in doubt."]}, "run_times": {"this_property": ["r²SCAN single point with electric field gradients (32 atoms, 100 k-points, spin-polarised): 13 min on 16 vCPUs (Intel Xeon).", "r²SCAN single point with electric field gradients on a coarser k-mesh as a check (32 atoms, 49 k-points, spin-polarised): 4.1 min on 16 vCPUs (Intel Xeon).", "Together these used 4.6 vCPU-hours."]}}